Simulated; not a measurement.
{"conductor": "TiSi2 (C54)", "space_group": "Fddd", "boundary": "(113) twin boundary", "disorientation_deg": 69, "guest": "Co in place of Ti", "series": ["The resistance that guests add to the (113) twin boundary of TiSi2 (C54)", "The resistance that Co adds to conductors' grain boundaries"], "method": "Landauer transmission at zero bias between two semi-infinite perfect crystals, from plane-wave PAW DFT in our DFT code, in r²SCAN, PBEsol and LAK (the meta-GGA of Lebeda, Aschebrock and Kümmel), all on one structure. The junction's potential comes from a slab of 128 atoms, with about 15 Å or more of each crystal, k-points that span 38 Å or more, a Gaussian smearing of 0.1 eV and no search for lower electronic states. Each crystal's potential comes from a bulk run of its own. The plane waves fade out smoothly around 510 eV in r²SCAN, 390 eV in PBEsol and 570 eV in LAK. The conductance per area, G, is averaged over the electrons' energies at 300 K, with the atoms at rest, and is summed over 874 inequivalent k-points in r²SCAN, which the program refined. With G₁ and G₂ the perfect crystals' ballistic conductances, the specific resistance is 1/G − (1/G₁ + 1/G₂)/2, a formula that takes the arriving electrons' directions to be randomised. 1 fΩ m² is 10⁻¹⁵ Ω m². Those sizes and methods are of the cell with 2.79 guests per nm². The clean boundary has the same cutoffs, in its own repeat.", "structure_found_by": "The clean boundary is flat, ordered and at 0 K. 7,218 trials on interatomic potentials, ranked by the learned potential PET-MAD, proposed its forms, at the crystal's own composition. r²SCAN relaxed the best in a periodic bicrystal, whose boundaries are about 14 Å apart, and this is the lowest that ended soundly, or the simplest that ties with it. It was then set between two perfect crystals at r²SCAN's lattice, which were held at the offset of that bicrystal's grains, and r²SCAN relaxed the 20 Å between them again, in a slab with about 7 Å or more of each. At 1.4 guests per nm², a learned potential proposed the guest's sites, r²SCAN relaxed 6 of them, and the lowest sound one was taken. Each denser cell starts from that site in a smaller repeat, with no new search, so it needn't be the lowest form at its coverage, and whether it would form wasn't calculated. Every cell was relaxed as a bicrystal with guests at one of its two boundaries, whose grains could part and slide, and then between perfect crystals as the clean one was. The guests are an ordered array, and not a random one. The dilute guest had no moment over 0.1 μB, so no cell has spin.", "tests": "On 15 ordered grain boundaries in 11 conductors, 25 Å of each crystal in the slab changed the resistance by at most 0.5%. Relaxing a region about 10 Å thicker around each of those boundaries changed its resistance by at most 2%. As a second code, SIESTA with TBtrans repeated 200 of our smaller ordered boundaries in PBEsol, on the same structures and by the same formula. Of those, 95 had a guest, and 183 were drawn at random. It gave no result on 2 more. Our DFT code's whole resistance differed from SIESTA's by a median 1.3%, and by at most 20%. In seven null tests, in which the guest was the host's own atom in a shaken supercell, the resistance came within 1.5% of the clean boundary's, and our margin for a real change is twice that. Without the refined run, what the guests add in the main method moved by a median 0.2% of the clean boundary's resistance, and by at most 3%, in 51 cells of 19 cases. A null test at copper's coherent twin was then 3.6% off, so without that run the margin is 7% at a boundary that reflects under a tenth.", "lab_check": "We found no usable measurement of what a known amount of an impurity adds to a boundary's resistance. On elemental metals' clean boundaries this method missed its lab check, as in earlier studies, since real polycrystals resisted up to several times as much.", "the_dilute_site": {"about": "A negative energy favours the boundary over the guest's lowest such site in the bulk. In 20 tests, twice the area moved such an energy by about 0.04 eV on average (3 to 6% of the mean size), and by 0.2 eV at most. The lab check above isn't of these energies.", "sort": "in place of Ti", "distance_from_the_boundary's_plane_A": 1.51, "segregation_energy_eV": {"r²SCAN": -1.83, "PBEsol": -1.72, "RPBE": -1.6}}, "by_coverage": [{"guests_per_nm2": 1.4, "guests'_spacing_along_their_rows_and_between_those_A": [8.3, 8.6], "doubts": ["Some of these results are doubtful; see the notes after them."], "results": {"r²SCAN": {"specific_resistance_fOhm_m2": 1.87, "conductance_per_fOhm_m2": 0.2832, "perfect_crystal's_ballistic_conductance_per_fOhm_m2": 0.601, "percent_of_channels_reflected": 52.8, "program's_estimate_of_the_k_sum's_error_in_the_conductance_percent": 0.8}, "PBEsol": {"specific_resistance_fOhm_m2": 1.87, "conductance_per_fOhm_m2": 0.2829, "perfect_crystal's_ballistic_conductance_per_fOhm_m2": 0.6, "percent_of_channels_reflected": 52.9, "program's_estimate_of_the_k_sum's_error_in_the_conductance_percent": 0.8}, "LAK": {"specific_resistance_fOhm_m2": 1.84, "conductance_per_fOhm_m2": 0.2863, "perfect_crystal's_ballistic_conductance_per_fOhm_m2": 0.605, "percent_of_channels_reflected": 52.6, "program's_estimate_of_the_k_sum's_error_in_the_conductance_percent": 0.8}}, "clean_boundary's_specific_resistance_fOhm_m2": {"r²SCAN": 1.67, "PBEsol": 1.66, "LAK": 1.66}, "added_resistance_fOhm_m2": {"r²SCAN": 0.19, "PBEsol": 0.21, "LAK": 0.18}, "added_as_percent_of_the_clean": {"r²SCAN": 12, "PBEsol": 13, "LAK": 11}, "agreement": "All 3 methods with a value have it raise the resistance, by 11% to 13%.", "in_r²SCAN": {"guest's_neighbours_within_1.25_times_its_shortest_bonds_A": {"Si": [2.28, 2.28, 2.36, 2.38, 2.39, 2.45, 2.76]}, "widening_over_the_clean_boundary_A": -0.05, "grains'_slide_from_the_start_A": 0.15, "largest_change_in_a_distance_under_3.5_A_from_the_start_A": 0.2, "guest's_Bader_charge_e": -0.6}, "notes_on_the_results": {"doubts": ["In r²SCAN and PBEsol and LAK this cell or the clean one lacks the second, refined self-consistent run, so their difference is less sure."]}}, {"guests_per_nm2": 2.79, "guests'_spacing_along_their_rows_and_between_those_A": [4.8, 7.5], "doubts": ["Some of these results are doubtful; see the notes after them."], "results": {"r²SCAN": {"specific_resistance_fOhm_m2": 1.91, "conductance_per_fOhm_m2": 0.2798, "perfect_crystal's_ballistic_conductance_per_fOhm_m2": 0.6, "percent_of_channels_reflected": 53.4, "program's_estimate_of_the_k_sum's_error_in_the_conductance_percent": 0.7}, "PBEsol": {"specific_resistance_fOhm_m2": 1.9, "conductance_per_fOhm_m2": 0.2804, "perfect_crystal's_ballistic_conductance_per_fOhm_m2": 0.6, "percent_of_channels_reflected": 53.2, "program's_estimate_of_the_k_sum's_error_in_the_conductance_percent": 0.7}, "LAK": {"specific_resistance_fOhm_m2": 1.89, "conductance_per_fOhm_m2": 0.2817, "perfect_crystal's_ballistic_conductance_per_fOhm_m2": 0.604, "percent_of_channels_reflected": 53.4, "program's_estimate_of_the_k_sum's_error_in_the_conductance_percent": 0.7}}, "clean_boundary's_specific_resistance_fOhm_m2": {"r²SCAN": 1.67, "PBEsol": 1.66, "LAK": 1.66}, "added_resistance_fOhm_m2": {"r²SCAN": 0.24, "PBEsol": 0.24, "LAK": 0.23}, "added_as_percent_of_the_clean": {"r²SCAN": 14, "PBEsol": 15, "LAK": 14}, "agreement": "All 3 methods with a value have it raise the resistance, by 14% to 15%.", "in_r²SCAN": {"guest's_neighbours_within_1.25_times_its_shortest_bonds_A": {"Si": [2.24, 2.27, 2.29, 2.38, 2.4, 2.4, 2.77]}, "widening_over_the_clean_boundary_A": -0.1, "grains'_slide_from_the_start_A": 0.43, "largest_change_in_a_distance_under_3.5_A_from_the_start_A": 0.29, "guest's_Bader_charge_e": -0.73}, "notes_on_the_results": {"doubts": ["From its start at the searched site the grains slid by 0.4 Å, and neighbours' distances changed by up to 0.3 Å. So the boundary has changed its form, and the added resistance includes that.", "In r²SCAN and PBEsol and LAK this cell or the clean one lacks the second, refined self-consistent run, so their difference is less sure."]}}], "the_boundary": {"about": "In r²SCAN, for the clean boundary in the periodic bicrystal. A bond joins unlike atoms within 3.47 Å. An atom is disturbed if its neighbours lie, as a root mean square, over a tenth of the shortest bond from their places in either grain.", "lattice_constants_A": [4.779, 8.228, 8.521], "energy_J_m2": 1.369, "excess_volume_A3_per_A2": 0.21, "repeat's_area_A2": 35.8, "the_boundary's_plane_is": "no mirror or glide plane", "disturbed_atoms_per_nm2": 33.5, "net_bonds_missing_per_nm2": 5.6, "shortest_distances_A": {"bicrystal": {"Si–Si": 2.27, "Si–Ti": 2.44, "Ti–Ti": 3.12}, "bulk": {"Si–Si": 2.52, "Si–Ti": 2.55, "Ti–Ti": 3.19}}}, "structure_at_2.79_guests_per_nm2": {"guest's_place_among_the_atoms_between_counted_from_0": 23, "repeat_in_the_plane_A": [[4.7576, 0.0, 0.0], [-1.1574, 7.5218, 0.0]], "lower_crystal": {"fills_the_heights_below_A": 4.009, "vectors_A": [[-4.7576, 0.0, 0.0], [1.1574, -7.5218, 0.0], [-2.3574, 3.4055, 2.3408]], "atoms_A": [["Ti", 4.752, 3.451, 8.983], ["Ti", 5.931, 2.955, 6.057], ["Si", 8.266, 1.906, 2.751], ["Si", 5.953, 3.013, 3.512], ["Si", 8.332, 1.806, 5.267], ["Si", 3.529, 4.105, 6.847]]}, "atoms_between_A": [["Ti", 3.553, 4.162, 4.3], ["Si", 1.13, 0.696, 4.503], ["Si", 1.148, 5.311, 5.089], ["Si", 3.572, 1.806, 5.261], ["Si", 3.597, 6.419, 5.848], ["Ti", 1.173, 2.955, 6.057], ["Ti", 2.356, 0.043, 6.635], ["Si", 3.529, 4.105, 6.848], ["Si", -0.05, 1.19, 7.417], ["Si", 1.221, 5.205, 7.609], ["Si", 2.405, 2.302, 8.193], ["Ti", 3.556, 6.366, 8.388], ["Ti", 0.0, 3.443, 8.982], ["Si", 2.324, -0.005, 9.176], ["Si", 2.353, 4.602, 9.802], ["Si", 0.029, 1.068, 9.95], ["Si", 0.078, 5.697, 10.452], ["Ti", 2.344, 2.23, 10.75], ["Ti", 2.41, 6.82, 11.309], ["Si", -0.042, 3.44, 11.499], ["Si", 1.221, 0.311, 12.192], ["Si", 2.504, 4.515, 12.45], ["Si", 3.792, 1.507, 12.611], ["Co", -0.077, 5.492, 12.705], ["Ti", 1.144, 2.795, 13.679], ["Si", 3.197, 6.718, 13.857], ["Si", 1.075, 5.341, 14.674], ["Si", 3.395, 1.869, 14.819], ["Si", 1.117, 0.717, 15.294], ["Ti", 3.463, 4.311, 15.372], ["Ti", 2.345, 7.146, 16.159], ["Si", 1.079, 3.1, 16.25], ["Si", -0.036, 5.985, 16.856], ["Si", 3.437, 1.965, 17.193], ["Si", 2.274, 4.867, 17.618], ["Ti", 1.066, 0.84, 17.866], ["Ti", -0.079, 3.747, 18.445], ["Si", 2.338, 7.185, 18.678], ["Si", 2.273, 2.602, 19.267], ["Si", -0.129, 6.096, 19.41], ["Si", -0.153, 1.488, 20.008], ["Ti", 2.269, 4.951, 20.196], ["Ti", 2.252, 0.335, 20.794], ["Si", -0.088, 3.802, 20.994], ["Si", 3.501, 6.702, 21.584], ["Si", 2.232, 2.692, 21.767], ["Si", 1.052, 5.597, 22.34], ["Ti", -0.129, 1.543, 22.544], ["Ti", 3.453, 4.452, 23.133], ["Si", 2.273, 0.393, 23.339], ["Si", 1.09, 3.303, 23.927], ["Si", 3.426, 6.809, 24.097]], "upper_crystal": {"fills_the_heights_above_A": 24.39, "vectors_A": [[4.7576, 0.0, 0.0], [-1.1574, 7.5218, 0.0], [2.3574, -3.4055, 2.3408]], "atoms_A": [["Ti", -1.309, 4.452, 23.132], ["Ti", -2.487, 4.948, 20.206], ["Si", -4.822, 5.997, 16.9], ["Si", -2.51, 4.89, 17.661], ["Si", -4.889, 6.097, 19.416], ["Si", -0.086, 3.799, 20.996]]}}, "run_times": ["r²SCAN relaxation between two leads, in our DFT code (88 atoms): 13 s on one H200.", "r²SCAN relaxation of a bicrystal and its third vector, in our DFT code, 2 runs (144 atoms): 209 to 237 s each on 32 vCPUs (AMD EPYC, AMD EPYC 9755).", "r²SCAN relaxation between two leads, in our DFT code, 2 runs (88 to 176 atoms): 130 to 742 s each on 32 vCPUs (Intel Xeon).", "r²SCAN transmission in our DFT code, 3 runs (128 to 256 atoms): 2,328 to 2,927 s each on 32 vCPUs (AMD EPYC, AMD EPYC 9755, Intel Xeon).", "PBEsol transmission in our DFT code, 3 runs (128 to 256 atoms): 1,126 to 2,502 s each on 32 vCPUs (AMD EPYC, Intel Xeon).", "LAK transmission in our DFT code, 3 runs (128 to 256 atoms): 2,882 to 4,708 s each on 32 vCPUs (AMD EPYC, Intel Xeon).", "r²SCAN relaxation of a bicrystal and its third vector, in our DFT code, 2 runs (72 atoms): 82 to 104 s each on 16 vCPUs (AMD EPYC, Intel Xeon 6975P-C)."]}